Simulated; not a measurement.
{"formula": "Ca2N2Br", "space_group": "C2/c", "property": "band gap", "method": {"name": "HSE06, without phonons or spin–orbit coupling", "program": "dft", "known_error": "In our tests HSE06 closed several narrow gaps, of up to 0.3 eV, and an optical one of 0.75 eV. A zero can also be false where the real crystal has a lower symmetry."}, "notes": ["The calculation keeps the crystal's symmetry, so it could miss a gap that needs orbitals or charges to order, or atoms to pair."], "structure": {"cell": {"a": 14.399, "b": 3.945, "c": 6.508, "beta": 102.61}, "sites": [["Ca", "8f", 0.1553, 0.2021, 0.1626], ["N", "8f", 0.222, 0.3657, 0.5279], ["Br", "4e", 0, 0.7459, 0.25]], "relaxed_in": "r²SCAN", "starting_structure": "a calculated one from the Alexandria database"}, "values": {"band_gap_eV": 0.0}, "ground_state": {"method": "r²SCAN", "program": "dft", "energy_above_hull_meV_per_atom": 47, "band_gap_eV": 0.0, "magnetic_order": "none"}, "run_times": {"this_property": ["HSE06 single point with band energies (10 atoms, 80 k-points, bands at 11 k-points): 24 s on 16 vCPUs (Intel Xeon)."]}}